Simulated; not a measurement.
{"formula": "ZnAu2F8", "space_group": "C2/m", "property": "refractive index and optical absorption", "method": {"name": "r²SCAN+rVV10 by independent particles, moved to HSE06's gap, without excitons, local fields, phonons or spin–orbit coupling", "program": "dft", "known_error": "In our tests on 54 crystals with direct gaps over 1.2 eV, it missed the refractive index measured below the gap by 3% on average, while Abbe numbers were about a quarter too high, and absorption near the edge was often only half the measured."}, "notes": ["Local fields would lower the index and the absorption most for light polarised perpendicular to its layers. In our tests on four layered semiconductors, that index less the one within the layers was 0.2 to 0.6 too high, so a large birefringence may be half the real one, and a small one many times too small or of the wrong sign. If p, d or f levels of Au form a band edge, spin–orbit coupling mixes them, which can brighten a weak or forbidden transition, though not one that parity forbids, and can shrink the spread between polarisations.", "If this gap lies between the filled and the empty d levels of Au, excitations within that shell can absorb light far below it.", "The onsets share the error of HSE06's gap. In our one test on a compound with trivalent Cu, Ag or Au, the mixed-valent AgO, HSE06's gap was a few tenths of an eV narrower than the measured one, though it often overstates other metals' gaps between d levels.", "Coordinates of k are in the reciprocal axes of the conventional cell.", "The remaining notes are on the crystal's structure and ground state.", "In our tests on compounds of Rh, Ir, Pd, Pt or Au with oxygen or a halogen, the gap in r²SCAN+rVV10 was typically 30 to 50% narrower than HSE06's, which may itself be too wide."], "structure": {"cell": {"a": 8.926, "b": 6.418, "c": 5.261, "beta": 101.42}, "sites": [["Zn", "2a", 0, 0, 0], ["Au", "4i", 0.3456, 0, 0.7424], ["F", "4i", 0.1254, 0, 0.7337], ["F", "4i", 0.4394, 0, 0.2512], ["F", "8j", 0.1495, 0.1972, 0.2386]], "relaxed_in": "r²SCAN+rVV10", "starting_structure": "a calculated one from the Alexandria database"}, "values": {"refractive_index_at_long_wavelengths": 1.74, "electronic_permittivity": 3.02, "refractive_index_at_589_nm": 1.77, "refractive_index_at_589_nm_by_polarisation": {"perpendicular to the ab plane": 1.57, "along b": 1.85, "along a": 1.88}, "birefringence_at_long_wavelengths": 0.278, "birefringence_at_589_nm": 0.304, "abbe_number": 30, "onset_of_direct_absorption_at_1_per_μm_eV": 3.84, "onset_above_band_gap_eV": 0.3, "onset_of_direct_absorption_at_10_per_μm_eV": 5.52, "direct_absorption_at_589_nm_per_μm": 0, "efficiency_of_an_ideal_solar_cell_0.5_μm_thick_by_direct_absorption_percent": 0.3}, "ground_state": {"method": "r²SCAN+rVV10", "program": "dft", "energy_above_hull_meV_per_atom": 19, "magnetic_order": "none"}, "notes_on_the_results": {"notes": ["Every transition is moved up by 1.58 eV, which makes the least direct gap 3.58 eV, as in HSE06. The band gap in HSE06 is 3.53 eV, and without phonons nothing is absorbed between the two.", "The transition across r²SCAN+rVV10's least direct gap, at the zone-boundary point k = (1, 0, −0.5), is forbidden or nearly so: its Kane energy 2|p|²/m is under 0.01 eV. The first transition at that point whose mean Kane energy is 1 eV or more lies 2.41 eV higher.", "Some polarisation reaches 1 per μm at 3.72 eV, and at 4.07 eV all of them do, a spread of 0.35 eV. The first polarisation lies along c and the last at 25° from a, 77° apart.", "Up to 11 eV, the mean ε₂, smoothed by 0.1 eV, has peaks of 0.62 at 5.1 eV, 3.0 at 6.2 eV, 3.0 at 6.8 eV and 3.2 at 7.8 eV.", "In hindsight, the test on AgO probably shows no error of HSE06's.", "The remaining notes are on the crystal's structure and ground state.", "The crystal lies 19 meV per atom above another structure of this formula, a measured one (COD 1510406) in space group P2_1/c."]}, "run_times": {"this_property": ["HSE06 single point with band energies (11 atoms, 75 k-points, bands at 8 k-points): 17 s on 16 vCPUs (AMD EPYC).", "r²SCAN+rVV10 single point with independent-particle optics (11 atoms, 135 k-points, 86 bands, k·p interpolation between the k-points): 50 s on 4 vCPUs (AMD EPYC).", "r²SCAN+rVV10 single point with independent-particle optics (11 atoms, 135 k-points, 1 k-point for the optics, 17 empty bands): 22 s on 4 vCPUs (AMD EPYC).", "Together these used 9.3 vCPU-minutes."]}}